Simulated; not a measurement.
{"formula": "La2FeGa10", "space_group": "I4/mmm", "property": "electric field gradients and quadrupole couplings", "method": {"name": "r²SCAN", "program": "dft", "known_error": "In our tests on 74 crystals, none a known magnet or with a U, 83 quadrupole couplings lay typically 10% from the measured ones, but small ones can be far off, and in four salts with nearly degenerate d orbitals Fe's Mössbauer splittings were mostly 1.6 to 3 times too large."}, "notes": ["The gradients are those of the magnetic state, whose order, uneven filling of the orbitals or slight distortion can give a site a gradient or an asymmetry that the structure's symmetry forbids. An NQR line leaves out the hyperfine field of that order, which would split it.", "The remaining notes are on the crystal's structure and ground state.", "r²SCAN can give a metal moments that are too large, or that the real one lacks, and can choose the wrong order."], "caution": "Some of these results are doubtful; see the notes after them.", "values": {"sites": null}, "structure": {"cell": {"a": 4.37, "c": 26.23}, "sites": [["La", "4e", 0, 0, 0.144], ["Fe", "2a", 0, 0, 0], ["Ga", "4d", 0, 0.5, 0.25], ["Ga", "4e", 0, 0, 0.3027], ["Ga", "4e", 0, 0, 0.3959], ["Ga", "8g", 0, 0.5, 0.0497]], "relaxed_in": "r²SCAN", "starting_structure": "a calculated one, made by putting other elements into a structure from the Materials Project or the Crystallography Open Database and relaxing it with the learned potential PET-OMat"}, "ground_state": {"method": "r²SCAN", "program": "dft", "energy_above_hull_meV_per_atom": 0, "magnetic_order": "antiferromagnetic"}, "notes_on_the_results": {"notes": ["The gradients are for atoms at rest. Vzz is the tensor's principal value of largest size, in 10²¹ V/m², and η its asymmetry. C_Q is the size of eQVzz/h, for ⁶⁹Ga, which has spin 3/2 and Q = +171 mb (Stone, IAEA, INDC(NDS)-0833, 2021). A site's number counts its element's sites in the structure's order. None is given as a value, since a gradient at Ga didn't settle.", "At Ga1, Vzz = −5.66 along c and η = 0.00, so ⁶⁹Ga has C_Q = 23.4 MHz and its NQR line at 11.7 MHz.", "The gradient at Ga2 didn't settle, since its Vzz of about −0.43 changes by 0.11 on a coarser mesh of k-points.", "The gradient at Ga3 didn't settle, since its Vzz of about +0.03 changes by 0.07 on a coarser mesh of k-points.", "At Ga4, Vzz = +8.47 at right angles to c and η = 0.06, so ⁶⁹Ga has C_Q = 35.0 MHz and its NQR line at 17.5 MHz.", "By Löwdin's projections, Ga1's p orbital along the axis of Vzz holds 0.77 electrons, and the two across it 0.63 each on average; Ga4's p orbital along the axis of Vzz holds 0.58 electrons, and the two across it 0.79 each on average. These counts move charge from anions to cations, so they compare only between sites with like neighbours, and to about 0.03 electron. In our tests such counts followed large changes of a gradient, but not always those of about 10%.", "Vzz at other sites: La +3.51, Fe −2.78.", "At another element's site that isn't called unsure, a coarser mesh of k-points may change the gradient by up to a quarter, or by 0.04 × 10²¹ V/m² where it is small."]}, "run_times": {"this_property": ["r²SCAN single point with electric field gradients, 2 runs (26 atoms, spin-polarised): 58 s (100 k-points) and 87 s (200 k-points) on 16 vCPUs (AMD EPYC).", "r²SCAN single point (26 atoms, 216 k-points, spin-polarised): 2.6 min on 16 vCPUs (AMD EPYC).", "Together these used 80 vCPU-minutes."]}}